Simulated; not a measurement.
{"film": "Ni", "face": "Ni(111)", "precursor": "NiCp(NO)", "co_reactants": ["O2", "CH3OH"], "abbreviations": {"CpH": "cyclopentadiene, C5H6", "Cp": "cyclopentadienyl, C5H5"}, "about": "A calculated cycle of thermal atomic layer deposition (ALD), in growth on one face of the film itself, so it says nothing of nucleation on another material. Its values are calculated, and use a measurement only where they say so. The precursor and the process may never have been tried, and volatility wasn't calculated. * marks an adsorbed species, (g) a gas and (s) a solid. Formulas show which atoms are joined, and no multiple bonds.", "caveat": "In rev-vdW-DF2's tests of this slab with Cl, CO and an adatom, a finer k-mesh than the energies' moved an energy of adsorption by up to 0.01 eV (0.8%), a wider cell (where the site was the same) by 0.007 eV (0.4%), and more held layers by 0.01 eV (0.6%), where the percentages are of those energies' mean size. r²SCAN+rVV10 makes the clean slab a stronger magnet than rev-vdW-DF2 does (0.81 μB an atom against 0.65), and can stand apart on it: counted from CH₄ and H₂, it puts a C atom 0.48 eV higher, against at most 0.13 on the pure metals without spin.", "series": ["Thermal ALD on Ni(111) with O2 and then CH3OH, in which the metal's precursor changes", "Thermal ALD on Ni(111) from NiCp(NO), in which the co-reactant changes", "Thermal ALD from NiCp(NO) and O2 and then CH3OH, in which the film or its face changes"], "conditions": "NiCp(NO) at 10 Pa for 2 s, then O2 at 100 Pa for 10 s, then CH3OH at 100 Pa for 10 s, each followed by 5 s in vacuum.", "method": {"slab": "The slab was cut from the crystal at rev-vdW-DF2's lattice (a = 3.497 Å), and is 6.1 Å thick, with its lowest 50% of atoms held. It's a magnet in rev-vdW-DF2, with up to 0.7 μB on an atom, and the learned potentials that proposed its structures take no spin.", "dft": "Plane-wave PAW DFT in our DFT code. Each adsorbed fragment and each step was calculated alone on a slab about 11 to 14 Å wide. Learned potentials proposed poses and paths, and rev-vdW-DF2 gave the structures and the adsorbates' harmonic vibrations. r²SCAN+rVV10, optB88-vdW and RPBE are single points on those. optB88-vdW is close kin to rev-vdW-DF2, so their agreement shows little. RPBE has no dispersion, and can leave a molecule unbound on those structures, which acts as a false barrier to its landing, so its kinetics means little for bulky precursors.", "network": "The steps were listed by rule: the loss of each ligand, the scissions of small fragments, chosen transfers of H and of ligands, and the ways to volatile products. A step outside that list may be faster. A metal complex or silane that any of our cycles doses is taken only in the pose in which it lands, even where a step makes it on the face. Some have a form that is lower by 0.2 to about 2 eV, so such a step can be far too slow. A larger ligand breaks down only by the one or two routes that a rough search with the learned potential PET-MAD found easiest, and takes H in one order. That choice matters: for one Ru precursor, adding other cycles' carbon fragments cut the growth 7 to 600 times, and the precursor's own deposition thousands of times.", "rates": "Harmonic transition-state theory, on the adsorbates' own modes less a saddle's lowest, with those under 50 cm⁻¹ raised to that, and ideal gases with their full entropy. There's no tunnelling, and equivalent paths count once. Diffusion and a molecule's landing in its adsorbed state are assumed to have no barrier. An atom joins or leaves a solid, with no barrier, as a bare adatom. On a flat face a lone one usually lies well above the solid, so the last ligand may leave more easily at a real step or island. A metal atom can also do so with one of the face's O, as at a kink, and in a further run with one halogen. Either can give etching, which may or may not be real. Where DFT's layers of a compound film's own elements, or of Al or Zn, gather into islands, atoms also pass straight between those and the solids, which can speed etching as well as growth, though a step's values are a lone adatom's. Other atoms first have to leave theirs.", "simulation": "Our own mean-field rate equations, with 15 sites a nm² and nothing fitted to measurements, ran from the clean face for up to 100 cycles. Residues can go on building up for thousands, so even a growth that isn't marked as still changing may later fall, or stop. By-products never return, one with a metal, Si or B but no C or H leaves no faster than its vapour pressure in that functional allows (where it isn't also a reactant, and the calculated solids and 100 Pa of O2 can make it up; RPBE's is often many powers of ten above the others', and can give false etching), and the face keeps its structure. In a cycle, residues stay on top and block the face, and a solid that their chemical potentials favour is only noted. The precursor was also run by itself, on the steps that all its cycles on this face share, and once more with its metal's carbides, nitrides, oxides and phosphides free to grow and one atomic layer of the film within reach. Any carbon of its own can also become graphite, with no barrier, in a third such run, and in no other. In those three its own O, and its N except on a nitride, are crowded as its other fragments are. No other solid has a surface of its own, so the model can miss the growth of an oxide that ends a real window. The cycles ended sooner only where they repeated exactly, or were very slow to integrate. Any others are marked as still changing if their deposit varied by over 5% plus 0.005 atoms a nm² in the last 30, unless they swing. A swing's mean can depend on the time steps. Bare foreign adatoms that are under 1e-20 a site name no solid, unless the face also holds islands of them, or bare carbon chains.", "crowding": "A fragment's binding weakens as in DFT's layers of it, or of one with the same two or more atoms other than H, and steeply beyond the densest, which a small cell can make too sharp for a large ligand. Any other, and NH3, is raised by the layer's spreading pressure times its van der Waals footprint, and if it's volatile by at most its binding. Any attraction in DFT's layers is left out, unless single atoms gather into islands. A gas with a calculated vapour pressure counts as volatile above 1e-4 Pa, a sharp switch that can itself start or stop the growth. Only this cycle's own layers lend their curves, so another cycle on this face may crowd the same fragment differently. A molecule that may lie on top of the layer takes almost no room, so one that evaporates slowly can pile up past a layer. A metal complex's saddle is raised as its reactants are, and any other by the mean of its two sides. There are no hydrogen bonds between unlike species, so NH3 and H2O are hindered too much. In 5678 of our rev-vdW-DF2 calculations of a fragment or a saddle in a layer of another, made after this rule was chosen, the mean rise was 0.52 eV, and 0.80 eV by this rule, whose mean error was 0.50 eV (77% of the rises' mean size). 40% of those layers were of O, CO, Cl or F, and 75% on pure metals. A full layer can jam, since a step's products need their whole size in it, which can give a false lack of growth. Growth can be very sensitive to those sizes: making one residue 7% smaller cut one cycle's a hundredfold, and giving fragments that differ only in H their own sizes, in place of one, moved some onsets by over 200 K, in several functionals alike. The model also assumes that H crowds only H, that bare metal atoms crowd only each other, that a co-reactant's own O, N, halogen, Si, B, Al or Zn species crowd only each other (but for O beside a halide or oxide precursor), and that all the rest crowd each other. In DFT's layers those groups do crowd each other. The assumption stands in for a real layer's defects and for reactions on top of it, so the groups' amounts can add up to more than a real face holds. One further run has a single group. Where a layer was calculated in two cells, and its lone fragment binds more strongly in the wider one than in the narrower, that gain is left out, as is any smaller repulsion."}, "checks_against_measurements": ["This model missed our pass mark against published processes (70% of each outcome right, and temperatures within 50 K, better than guessing their median and 75% in order). So did an earlier version, whose cases guided its changes. It ran at its own doses, on flat faces, and is fitted to no case, but wasn't built blind to any. Growth counted, self-limited or not, at any temperature that the paper tried, unless one foreign solid stayed favoured. The figures are rev-vdW-DF2's. Its new cases are too few for a pass. Of 6 processes that grew the metal, it grew it in 3, but all of those are just old cases with one more dose. In 6 that grew an oxide or a nitride, it grew no metal, but nothing else either. For 7 precursors, its temperatures of decomposition were a mean 219 K from the published ones (42% of the absolute temperature; +162 K with its sign), or 120 K (23%; +40 K) if their carbon can become graphite, against 85 K for guessing their median. Many of the published ones are only upper bounds, and one is disputed. On the old cases, which are no test of the changes, it grew the metal in 19 of the 24 that did (RPBE in 4, and rev-vdW-DF2 in 2 if every adsorbate crowds every other), and wrongly in 3 of the 11 that didn't. It was off by 78 K (16%; +58 K) in 18 lowest reported temperatures of growth, against 47 K for guessing, and by 267 K (50%; +255 K) in 8 of decomposition, or 126 K (24%; +37 K) with graphite, against 86 K. Temperatures outside 50 to 650 °C count as those ends, and without graphite 9 of the 15 precursors didn't decompose below 650 °C. Most of the processes that grew the metal burn the ligands of Ru, Rh or Ir, and none confirms the model's growth from a chloride, or of a silicide or an aluminide.", "The model also missed our pass mark on published processes for Co, Cu, Ni, Pt, W and four nitrides, with no silicide or aluminide among them. They were listed beforehand, but the model was then changed after runs on closely related cycles, and a few weren't calculated. In rev-vdW-DF2 it grew the metal in 13 of 15 that did (7 if every adsorbate crowds every other, and 4 in RPBE), though two of those were only a Cu precursor's own decomposition. The count stayed at 13 until more of nitrogen's steps were added, which made it 14, but that came after these results had been seen, so the gain is no test. It grew the metal in just 2 of 12 more that had been set aside as poorer tests. It grew a conducting nitride in 2 of 10 that did, and only from 450 °C. Of 28 that gave an oxide, another nitride or nothing, it wrongly grew the conductor in 11 (4 with that crowding), and nothing in 14. With O₂ or O₃ as the only co-reactant, all 12 processes of Co, Cu, Ni and W really gave oxides, but it gave the metal in 7. It was off by a mean 122 K (23% of the absolute temperature; +89 K with its sign) in 11 lowest reported temperatures of growth, most of all on the nitrides, against 79 K for guessing their median. In 11 temperatures of decomposition, many only bounds and none on Cu or Ni, it was off by 264 K (51%; +264 K), or 135 K (26%; +84 K) with graphite, against 66 K. Those figures count as 650 °C the 2 that didn't grow below that, and the 7 that didn't decompose (1 with graphite).", "Against the tabulated enthalpies of 26 whole reactions of 12 precursors (halides, carbonyls and RuO₄), for each molecule of precursor, the mean absolute error was 1.57 eV (47% of the mean size) in rev-vdW-DF2, 1.59 (47%) in r²SCAN+rVV10, 1.94 (57%) in optB88-vdW and 1.76 (52%) in RPBE. Every one was too far uphill in every method, so the methods' spread doesn't show this error. VASP repeated three of them in all but RPBE, and was a further 0.05 to 0.36 eV uphill (2% to 13% of the error). In rev-vdW-DF2, 93 differences between them of over 0.3 eV (5.1 on average) were 15% off, and 95% had the right sign. So rev-vdW-DF2 missed our pass mark (0.5 eV and 15%). For 3 that burn two precursors' ligands, the mean absolute error was 5.53 eV (8.9% of the mean size) in rev-vdW-DF2, 4.46 (7.1%) in r²SCAN+rVV10, 5.67 (9.1%) in optB88-vdW and 4.88 (7.8%) in RPBE. So rev-vdW-DF2 missed our pass mark (the same).", "Against 15 barriers of small molecules on Ru, Rh, Ir and NiAl, derived from measurements (three are those of functionals that match molecular beams, one of them RPBE), the mean absolute error was 0.41 eV (46% of the mean size) in rev-vdW-DF2, 0.50 (55%) in r²SCAN+rVV10, 0.35 (39%) in optB88-vdW and 0.16 (18%) in RPBE. On average rev-vdW-DF2 put the 7 from the gas 0.56 eV (77%) too low, the 5 splittings on the surface 0.29 eV (31%) too low and the 3 recombinations 0.28 eV (22%) too high. In rev-vdW-DF2, 29 differences between them of over 0.2 eV (0.87 on average) were 58% off, and 86% had the right sign. So rev-vdW-DF2 missed our pass mark (0.2 eV and 25%, with differences under 50% off and 85% right in sign). RPBE met it. Trends between faces are barely tested. No measured case had a halogen, a precursor or a large ligand, or was on Mo or a silicide.", "Against 9 binding energies of H, O and small molecules on Ru, Rh and Ir, derived from measurements, the mean absolute error was 0.33 eV (29% of the mean size) in rev-vdW-DF2, 0.49 (43%) in r²SCAN+rVV10, 0.33 (29%) in optB88-vdW and 0.29 (25%) in RPBE. In rev-vdW-DF2, all of them were too strong. RPBE's error is mostly that of NH₃ and two alkanes, which it binds too weakly or not at all. In rev-vdW-DF2, 7 differences between them of over 0.2 eV (0.61 on average) were 25% off, and 100% had the right sign. So rev-vdW-DF2 missed our pass mark (0.2 eV and 25%, with differences under 50% off and 85% right in sign). Trends between faces are barely tested. No measured case had a halogen, a precursor or a large ligand, or was on Mo or a compound."], "this_network": {"fragments": 90, "steps": {"with a saddle": 150, "with an estimated top": 4}, "layers": 18}, "how_steps_are_given": "Each functional's list is the reaction energy and the barrier (electronic, in eV), and log10 of the rate constant per second at 200, 300 and 400 °C. All are for the bare face, and count from reactants that lie apart, so crowding changes them. A rate is the constant times each reactant's coverage, and a landing's is for one site at its dose's pressure. The bonds and the prefactor are rev-vdW-DF2's, and the prefactor goes with the electronic barrier at 300 °C. The lists of fastest steps rank only scissions, chosen transfers and desorption, and not additions or most other reverse steps, which may be faster.", "cycle": {"simulation": "rev-vdW-DF2's at 325 °C", "outcome": "self-limited growth", "its last cycle's balance for each Ni atom, to two figures, without traces but with side reactions, which an endless supply of gas can make huge": "NiCp(NO)(g) + 29 CH3OH(g) + 6.1 O2(g) → Ni(s) + 6.7 CO2(g) + 0.73 HCHO(g) + 27 CO(g) + 59 H2(g) + 0.47 N2(g) + 0.055 NO(g) + 1.5 H2O(g)", "route": "One closed route along that cycle's net flows, for one unit of Ni. Others run beside it, so its net reaction needn't be the balance. On balance this route takes up no CH3OH.", "net": {"reaction": "NiCp(NO)(g) + 5 O2(g) → Ni(s) + 5 CO2(g) + 3/2 H2(g) + 1/2 N2(g) + H2O(g)", "electronic energy, and free energy at 200, 300 and 400 °C with each gas at 1 bar, in eV": {"rev-vdW-DF2": [-22.68, -23.88, -24.1, -24.33], "r²SCAN+rVV10": [-22.61, -23.81, -24.03, -24.26], "optB88-vdW": [-22.84, -24.04, -24.26, -24.49], "RPBE": [-22.3, -23.5, -23.72, -23.95]}, "agreement": "The functionals agree on the sign at 300 °C, where they differ by up to 0.54 eV, or 2% of its mean size.", "by_other_methods": {"about": "Enthalpy at 298 K, partly from measurement. The gases and the solid's free atoms are in each method, in Gaussians, with rev-vdW-DF2's vibrations. The atoms condense by their elements' measured enthalpies of sublimation (CRC Handbook, 2000), and a compound forms from its elements in rev-vdW-DF2. It has no spin–orbit coupling, whose lowering of a heavy atom would put deposition further downhill. No rate or simulation uses it. Against the tabulated enthalpies of 12 reductions of gaseous halides and oxides by H₂, the mean absolute error was 0.46 eV (20% of the mean size) in ωB97M-V, 0.55 (23%) in ωB97M(2) and 0.35 (15%) in CCSD(T). So ωB97M-V missed our pass mark (0.5 eV and 15%). On the 26 reactions by which the slabs' methods were checked, the mean absolute error was 0.72 eV (21% of the mean size) in ωB97M-V, 0.85 (25%) in ωB97M(2) and 0.32 (9.4%) in CCSD(T). On the 3 that burn ligands, the mean absolute error was 1.68 eV (2.7% of the mean size) in ωB97M-V, 1.68 (2.7%) in ωB97M(2) and 0.32 (2.1%) in CCSD(T) (on the 1 that gave a value). No scored case had Rh or Ir. The double hybrid ωB97M(2) can break down on Ni and Co complexes: it gives 4.0 eV for Ni(CO)4 → Ni + 4 CO, over twice CCSD(T)'s 1.9. No scored case had Co.", "enthalpy_at_25_°C_eV": {"CCSD(T)": -24.25, "ωB97M-V": -25.21, "ωB97M(2)": -23.59}}}, "doses": [{"dose": "NiCp(NO)", "sum": "NiCp(NO)(g) → Ni(s) + CCHCCHC* + 3/2 H2(g) + 1/2 N2(g) + O*", "steps": [{"step": "NiCp(NO)(g) → NiCp(NO)*", "rev-vdW-DF2": [-2.17, 0.0, 3.8, 3.8, 3.7], "r²SCAN+rVV10": [-2.57, 0.0, 3.8, 3.8, 3.7], "optB88-vdW": [-2.23, 0.0, 3.8, 3.8, 3.7], "RPBE": [-0.56, 0.0, 3.8, 3.8, 3.6]}, {"step": "NiCp(NO)* → Ni(Cp)* + NO*", "rev-vdW-DF2": [-0.26, 0.44, 8.9, 9.7, 10.3], "r²SCAN+rVV10": [-0.06, 0.52, 8.1, 9.1, 9.7], "optB88-vdW": [-0.25, 0.44, 8.9, 9.7, 10.3], "RPBE": [-0.53, 0.38, 9.6, 10.3, 10.8], "bonds_at_the_saddle": "Ni–N 2.29 Å", "log10_prefactor": 13.6}, {"step": "Ni(Cp)* → Ni* + (Cp)*", "rev-vdW-DF2": [0.13, 0.41, 8.2, 8.8, 9.2], "r²SCAN+rVV10": [0.18, 0.49, 7.2, 8.0, 8.6], "optB88-vdW": [0.22, 0.5, 7.1, 7.9, 8.5], "RPBE": [0.79, 1.14, 0.3, 2.3, 3.7], "bonds_at_the_saddle": "Ni–C 2.63 Å", "log10_prefactor": 12.3}, {"step": "(Cp)* → CHCHCHCHCH*", "rev-vdW-DF2": [0.52, 0.9, 3.6, 5.2, 6.3], "r²SCAN+rVV10": [0.49, 0.91, 3.6, 5.1, 6.3], "optB88-vdW": [0.61, 0.97, 2.9, 4.6, 5.8], "RPBE": [0.7, 1.02, 2.4, 4.2, 5.4], "bonds_at_the_saddle": "C–C 2.04 Å", "log10_prefactor": 13.2}, {"step": "CHCHCHCHCH* → CHCHCCHCH* + H*", "rev-vdW-DF2": [-0.2, 0.35, 10.6, 11.0, 11.4], "r²SCAN+rVV10": [-0.29, 0.24, 11.8, 12.1, 12.2], "optB88-vdW": [-0.19, 0.39, 10.2, 10.7, 11.1], "RPBE": [-0.16, 0.39, 10.1, 10.7, 11.1], "bonds_at_the_saddle": "C–H 1.65 Å", "log10_prefactor": 14.1}, {"step": "CHCHCCHCH* → CHCHCCHC* + H*", "rev-vdW-DF2": [0.1, 0.72, 6.6, 7.8, 8.6], "r²SCAN+rVV10": [0.14, 0.75, 6.3, 7.5, 8.4], "optB88-vdW": [0.15, 0.77, 6.0, 7.3, 8.2], "RPBE": [0.17, 0.8, 5.7, 7.0, 7.9], "bonds_at_the_saddle": "C–H 1.79 Å", "log10_prefactor": 14.1}, {"step": "CHCHCCHC* → CCHCCHC* + H*", "rev-vdW-DF2": [0.12, 0.75, 6.4, 7.6, 8.4], "r²SCAN+rVV10": [0.19, 0.8, 5.8, 7.1, 8.0], "optB88-vdW": [0.17, 0.81, 5.8, 7.1, 8.0], "RPBE": [0.2, 0.84, 5.4, 6.8, 7.8], "bonds_at_the_saddle": "C–H 1.80 Å", "log10_prefactor": 14.2}, {"step": "NO* → N* + O*", "rev-vdW-DF2": [-1.03, 1.33, -0.9, 1.5, 3.2], "r²SCAN+rVV10": [-1.31, 1.22, 0.2, 2.4, 4.0], "optB88-vdW": [-1.06, 1.3, -0.6, 1.7, 3.4], "RPBE": [-0.76, 1.55, -3.2, -0.5, 1.5], "bonds_at_the_saddle": "N–O 1.67 Å", "log10_prefactor": 13.1}, {"step": "2 N* → N2*", "times": "1/2", "rev-vdW-DF2": [0.0, 1.95, -6.9, -3.3, -0.8], "r²SCAN+rVV10": [-0.1, 2.0, -7.4, -3.7, -1.1], "optB88-vdW": [-0.09, 1.96, -7.0, -3.4, -0.8], "RPBE": [-0.5, 1.91, -6.5, -2.9, -0.5], "bonds_at_the_saddle": "N–N 1.73 Å", "log10_prefactor": 13.9}, {"step": "N2* → N2(g)", "times": "1/2", "rev-vdW-DF2": [0.53, 0.53, 10.0, 10.9, 11.4], "r²SCAN+rVV10": [9.5, 10.4, 11.0], "optB88-vdW": [0.53, 0.53, 10.0, 10.9, 11.4], "RPBE": [0.09, 0.09, 13.0, 13.1, 13.1], "log10_prefactor": 15.6}, {"step": "2 H* → H2*, with no saddle by assumption", "times": "3/2", "note": "Many starts of H2* fell apart as they relaxed on the learned potential PET-MAD, so the simulation lets it split and rejoin with no saddle, beside any path that has one. DFT didn't test that.", "reaction_energy_eV": {"rev-vdW-DF2": 0.82, "r²SCAN+rVV10": 0.85, "optB88-vdW": 0.79, "RPBE": 0.76}}, {"step": "H2* → H2(g)", "times": "3/2", "rev-vdW-DF2": [0.26, 0.26, 11.8, 12.2, 12.4], "r²SCAN+rVV10": [0.35, 0.35, 10.9, 11.4, 11.7], "optB88-vdW": [0.2, 0.2, 12.5, 12.7, 12.9], "RPBE": [0.0, 0.0, 13.0, 13.1, 13.1], "log10_prefactor": 14.4}, {"step": "Ni* → Ni(s)", "reaction_energy_eV": {"rev-vdW-DF2": -1.17, "r²SCAN+rVV10": -1.26, "optB88-vdW": -1.11, "RPBE": -1.05}}]}, {"dose": "O2", "sum": "CCHCCHC* + 5 O2(g) + O* → 5 CO2(g) + H2O(g)", "steps": [{"step": "CCHCCHC* → CCHC* + CHC*", "rev-vdW-DF2": [0.48, 1.47, -1.6, 1.1, 3.0], "r²SCAN+rVV10": [0.52, 1.54, -2.3, 0.5, 2.5], "optB88-vdW": [0.52, 1.48, -1.6, 1.1, 2.9], "RPBE": [0.51, 1.53, -2.2, 0.6, 2.6], "bonds_at_the_saddle": "C–C 2.15 Å", "log10_prefactor": 14.0}, {"step": "CCHC* → CHC* + C*", "rev-vdW-DF2": [0.23, 1.26, 0.3, 2.6, 4.2], "r²SCAN+rVV10": [0.21, 1.19, 1.1, 3.3, 4.8], "optB88-vdW": [0.25, 1.28, 0.1, 2.5, 4.1], "RPBE": [0.34, 1.33, -0.3, 2.1, 3.8], "bonds_at_the_saddle": "C–C 2.03 Å", "log10_prefactor": 13.8}, {"step": "O2(g) → O2*", "times": "5", "rev-vdW-DF2": [-1.67, 0.0, 5.2, 5.1, 5.1], "r²SCAN+rVV10": [-1.82, 0.0, 5.2, 5.1, 5.1], "optB88-vdW": [-1.73, 0.0, 5.2, 5.1, 5.1], "RPBE": [-0.91, 0.0, 5.2, 5.1, 5.1]}, {"step": "O2* → 2 O*, with no saddle by assumption", "times": "5", "note": "Many starts of O2* fell apart as they relaxed on the learned potential PET-MAD, so the simulation lets it split and rejoin with no saddle, beside any path that has one. DFT didn't test that.", "reaction_energy_eV": {"rev-vdW-DF2": -3.28, "r²SCAN+rVV10": -3.46, "optB88-vdW": -3.27, "RPBE": -3.09}}, {"step": "CHC* + O* → CHCO*", "times": "2", "rev-vdW-DF2": [0.09, 1.81, -5.9, -2.6, -0.2], "r²SCAN+rVV10": [0.19, 1.97, -7.6, -4.0, -1.4], "optB88-vdW": [0.12, 1.82, -6.0, -2.7, -0.3], "RPBE": [-0.1, 1.78, -5.6, -2.3, 0.0], "bonds_at_the_saddle": "C–O 1.85 Å", "log10_prefactor": 13.3}, {"step": "CHCO* → CO* + CH*", "times": "2", "rev-vdW-DF2": [-0.83, 0.31, 10.2, 10.8, 11.2], "r²SCAN+rVV10": [-0.58, 0.49, 8.3, 9.2, 9.8], "optB88-vdW": [-0.88, 0.3, 10.3, 10.9, 11.2], "RPBE": [-0.91, 0.24, 10.9, 11.4, 11.7], "bonds_at_the_saddle": "C–C 1.80 Å", "log10_prefactor": 13.5}, {"step": "CH* + O* → HCO*", "times": "2", "rev-vdW-DF2": [0.52, 1.46, -2.2, 0.5, 2.4], "r²SCAN+rVV10": [0.6, 1.5, -2.7, 0.2, 2.1], "optB88-vdW": [0.49, 1.47, -2.3, 0.4, 2.4], "RPBE": [0.38, 1.47, -2.3, 0.5, 2.4], "bonds_at_the_saddle": "C–O 1.78 Å", "log10_prefactor": 13.4}, {"step": "HCO* → CO* + H*", "times": "2", "rev-vdW-DF2": [-1.26, 0.21, 11.3, 11.7, 11.9], "r²SCAN+rVV10": [-1.22, 0.16, 11.8, 12.1, 12.2], "optB88-vdW": [-1.21, 0.25, 10.9, 11.3, 11.6], "RPBE": [-1.31, 0.22, 11.2, 11.6, 11.8], "bonds_at_the_saddle": "C–H 1.17 Å", "log10_prefactor": 13.5}, {"step": "C* + O* → CO*", "rev-vdW-DF2": [-1.17, 1.65, -4.0, -1.0, 1.2], "r²SCAN+rVV10": [-1.05, 1.74, -5.0, -1.8, 0.5], "optB88-vdW": [-1.19, 1.65, -4.0, -1.0, 1.2], "RPBE": [-1.51, 1.6, -3.4, -0.5, 1.6], "bonds_at_the_saddle": "C–O 1.83 Å", "log10_prefactor": 13.6}, {"step": "CO* + O* → CO2*", "times": "5", "rev-vdW-DF2": [1.13, 1.62, -3.8, -0.8, 1.4], "r²SCAN+rVV10": [1.22, 1.52, -2.7, 0.1, 2.1], "optB88-vdW": [1.07, 1.62, -3.7, -0.7, 1.4], "RPBE": [0.49, 1.59, -3.4, -0.5, 1.6], "bonds_at_the_saddle": "O–C 1.59 Å", "log10_prefactor": 13.5}, {"step": "CO2* → CO2(g)", "times": "5", "rev-vdW-DF2": [0.15, 0.15, 12.5, 12.6, 12.7], "r²SCAN+rVV10": [0.22, 0.22, 11.8, 12.0, 12.2], "optB88-vdW": [0.21, 0.21, 11.9, 12.1, 12.3], "RPBE": [-0.08, 0.0, 13.0, 13.1, 13.1], "log10_prefactor": 14.0}, {"step": "H* + O* → OH*", "times": "2", "rev-vdW-DF2": [0.22, 1.25, 1.0, 3.3, 4.9], "r²SCAN+rVV10": [0.03, 1.3, 0.5, 2.9, 4.5], "optB88-vdW": [0.19, 1.28, 0.8, 3.1, 4.7], "RPBE": [0.18, 1.23, 1.3, 3.5, 5.1], "bonds_at_the_saddle": "O–H 1.32 Å", "log10_prefactor": 14.3}, {"step": "2 OH* → H2O* + O*", "rev-vdW-DF2": [0.25, 7.3, 8.3, 9.1], "r²SCAN+rVV10": [0.7, 0.83, 4.8, 6.2, 7.3], "optB88-vdW": [0.26, 0.58, 7.4, 8.4, 9.1], "RPBE": [-0.01, 0.44, 8.9, 9.6, 10.2], "bonds_at_the_saddle": "O–H 1.65 Å, H–O 1.02 Å", "log10_prefactor": 13.5}, {"step": "H2O* → H2O(g)", "rev-vdW-DF2": [0.44, 0.44, 10.6, 11.2, 11.6], "r²SCAN+rVV10": [9.0, 9.9, 10.5], "optB88-vdW": [0.46, 0.46, 10.4, 11.0, 11.5], "RPBE": [0.05, 0.05, 13.0, 13.1, 13.1], "log10_prefactor": 15.1}]}]}, "competing_reactions": {"fastest_steps_of_each_reactant_and_ligand": {"NiCp(NO)*": [{"step": "NiCp(NO)* → Ni(Cp)* + NO*", "values": "as above"}, {"step": "NiCp(NO)* → Ni(NO)* + (Cp)*", "note": "Its top isn't a converged saddle, but is held where a learned potential's was.", "rev-vdW-DF2": [-0.12, 6.8, 7.7, 8.4], "r²SCAN+rVV10": [-0.04, 0.76, 5.0, 6.3, 7.1], "optB88-vdW": [-0.01, 0.73, 5.3, 6.5, 7.3], "RPBE": [0.45, 1.37, -1.5, 0.9, 2.6], "log10_prefactor": 12.9}, {"step": "NiCp(NO)* → Ni(cyclo[CCHCHCHCH])(NO)* + H*", "rev-vdW-DF2": [-0.58, 0.76, 6.3, 7.5, 8.3], "r²SCAN+rVV10": [-0.47, 0.86, 5.3, 6.6, 7.6], "optB88-vdW": [-0.4, 0.89, 5.0, 6.4, 7.4], "RPBE": [0.21, 1.11, 2.7, 4.4, 5.7], "bonds_at_the_saddle": "C–H 1.61 Å", "log10_prefactor": 14.2}, {"step": "NiCp(NO)* → NiCp(NO)(g)", "rev-vdW-DF2": [2.17, 2.17, -5.4, -1.5, 1.2], "r²SCAN+rVV10": [2.57, 2.57, -9.6, -5.0, -1.7], "optB88-vdW": [2.23, 2.23, -6.1, -2.0, 0.8], "RPBE": [0.56, 0.56, 11.8, 12.7, 13.1], "log10_prefactor": 17.6}], "O2*": [{"step": "O2* → 2 O*", "rev-vdW-DF2": [-3.28, 0.04, 12.4, 12.4, 12.5], "r²SCAN+rVV10": [-3.46, 0.01, 12.7, 12.7, 12.7], "optB88-vdW": [-3.27, 0.04, 12.3, 12.4, 12.4], "RPBE": [-3.09, 0.07, 12.0, 12.1, 12.2], "bonds_at_the_saddle": "O–O 1.51 Å", "log10_prefactor": 12.7}, {"step": "O2* → O2(g)", "rev-vdW-DF2": [1.67, 1.67, -0.8, 2.2, 4.2], "r²SCAN+rVV10": [1.82, 1.82, -2.5, 0.8, 3.1], "optB88-vdW": [1.73, 1.73, -1.4, 1.7, 3.8], "RPBE": [0.91, 0.91, 7.3, 8.9, 10.0], "log10_prefactor": 16.9}], "CH3OH*": [{"step": "CH3OH* → CH3OH(g)", "rev-vdW-DF2": [0.58, 0.58, 10.4, 11.3, 11.9], "r²SCAN+rVV10": [0.75, 0.75, 8.6, 9.8, 10.6], "optB88-vdW": [0.63, 0.63, 9.8, 10.8, 11.5], "RPBE": [0.0, 0.0, 13.0, 13.1, 13.1], "log10_prefactor": 16.4}, {"step": "CH3OH* → CH2OH* + H*", "rev-vdW-DF2": [0.05, 0.81, 5.7, 6.9, 7.7], "r²SCAN+rVV10": [0.02, 0.98, 3.8, 5.4, 6.5], "optB88-vdW": [0.19, 0.91, 4.6, 6.0, 7.0], "RPBE": [0.42, 0.93, 4.5, 5.9, 6.9], "bonds_at_the_saddle": "C–H 1.56 Å", "log10_prefactor": 14.0}, {"step": "CH3OH* → CH3O* + H*", "rev-vdW-DF2": [0.9, 5.5, 6.9, 7.8], "r²SCAN+rVV10": [-0.82, 0.88, 5.8, 7.1, 8.0], "optB88-vdW": [-0.56, 0.95, 5.0, 6.4, 7.4], "RPBE": [-0.31, 1.06, 3.8, 5.4, 6.6], "bonds_at_the_saddle": "O–H 1.31 Å", "log10_prefactor": 14.8}], "(Cp)*": [{"step": "(Cp)* → CHCHCHCHCH*", "values": "as above"}, {"step": "(Cp)* → cyclo[CCHCHCHCH]* + H*", "rev-vdW-DF2": [0.67, 1.19, 2.2, 4.2, 5.6], "r²SCAN+rVV10": [0.68, 1.25, 1.6, 3.7, 5.1], "optB88-vdW": [0.72, 1.24, 1.6, 3.7, 5.2], "RPBE": [0.74, 1.28, 1.2, 3.4, 4.9], "bonds_at_the_saddle": "C–H 1.89 Å", "log10_prefactor": 14.7}, {"step": "(Cp)* + O* → cyclo[CCHCHCHCH]* + OH*", "rev-vdW-DF2": [0.9, 1.54, -1.9, 0.7, 2.5], "r²SCAN+rVV10": [0.72, 1.34, 0.2, 2.5, 4.0], "optB88-vdW": [0.9, 1.58, -2.4, 0.3, 2.2], "RPBE": [0.92, 1.59, -2.5, 0.2, 2.2], "bonds_at_the_saddle": "C–H 1.52 Å, H–O 1.18 Å", "log10_prefactor": 14.2}], "NO*": [{"step": "NO* → N* + O*", "values": "as above"}, {"step": "NO* → NO(g)", "rev-vdW-DF2": [2.66, 2.66, -10.9, -6.1, -2.8], "r²SCAN+rVV10": [2.56, 2.56, -9.8, -5.2, -2.0], "optB88-vdW": [2.6, 2.6, -10.2, -5.5, -2.3], "RPBE": [1.96, 1.96, -3.5, 0.0, 2.5], "log10_prefactor": 17.3}]}, "the_precursor_alone": {"about": "One dose and purge of the precursor on the clean face at 400 °C, in rev-vdW-DF2's simulation.", "gases_given_off_less_taken_up_per_nm2": {"H2(g)": 4.8, "NiCp(NO)(g)": -3.5, "NO(g)": 3.5, "C2H2(g)": 0.11, "CO(g)": 0.035, "N2(g)": 0.014, "CpH(g)": 0.0079}, "left_on_each_nm2": {"CCHCHC*": 1.8, "CCHCCHC*": 0.94, "CCHC*": 0.83, "CHCCHC*": 0.72}, "one_of_its_routes": "NiCp(NO)(g) → Ni(s) + CCHCCHC* + 3/2 H2(g) + NO(g)", "steps": [{"step": "NiCp(NO)(g) → NiCp(NO)*", "values": "as above"}, {"step": "NiCp(NO)* → Ni(Cp)* + NO*", "values": "as above"}, {"step": "Ni(Cp)* → Ni* + (Cp)*", "values": "as above"}, {"step": "(Cp)* → CHCHCHCHCH*", "values": "as above"}, {"step": "CHCHCHCHCH* → CHCHCCHCH* + H*", "values": "as above"}, {"step": "CHCHCCHCH* → CHCHCCHC* + H*", "values": "as above"}, {"step": "CHCHCCHC* → CCHCCHC* + H*", "values": "as above"}, {"step": "NO* → NO(g)", "values": "as above"}, {"step": "2 H* → H2*, with no saddle by assumption", "times": "3/2", "values": "as above"}, {"step": "H2* → H2(g)", "times": "3/2", "values": "as above"}, {"step": "Ni* → Ni(s)", "values": "as above"}]}, "by_thermodynamics": {"about": "Each reactant's most favourable overall reaction by itself or with the film, whatever its rate, among the calculated solids and this network's gases, by rev-vdW-DF2's free energy at 300 °C.", "NiCp(NO)": {"reaction": "NiCp(NO)(g) → Ni(s) + 13/4 C(s) + 1/2 CO2(g) + 1/2 N2(g) + 5/4 CH4(g)", "electronic energy, and free energy at 200, 300 and 400 °C with each gas at 1 bar, in eV": {"rev-vdW-DF2": [-4.15, -4.89, -5.03, -5.16], "r²SCAN+rVV10": [-4.46, -5.2, -5.34, -5.47], "optB88-vdW": [-4.29, -5.02, -5.16, -5.29], "RPBE": [-3.62, -4.35, -4.49, -4.63]}, "agreement": "The functionals agree on the sign at 300 °C, where they differ by up to 0.85 eV, or 17% of its mean size."}, "O2": {"reaction": "2 Ni(s) + O2(g) → 2 NiO(s)", "electronic energy, and free energy at 200, 300 and 400 °C with each gas at 1 bar, in eV": {"rev-vdW-DF2": [-2.99, -2.14, -1.96, -1.79], "r²SCAN+rVV10": [-5.02, -4.16, -3.99, -3.82], "optB88-vdW": [-3.4, -2.54, -2.37, -2.2], "RPBE": [-2.08, -1.22, -1.05, -0.88]}, "agreement": "The functionals agree on the sign at 300 °C, where they differ by up to 2.94 eV, or 126% of its mean size."}, "CH3OH": {"reaction": "CH3OH(g) → 1/4 CO2(g) + 3/4 CH4(g) + 1/2 H2O(g)", "electronic energy, and free energy at 200, 300 and 400 °C with each gas at 1 bar, in eV": {"rev-vdW-DF2": [-0.68, -0.99, -1.04, -1.09], "r²SCAN+rVV10": [-0.7, -1.01, -1.06, -1.11], "optB88-vdW": [-0.68, -0.99, -1.04, -1.1], "RPBE": [-0.78, -1.09, -1.15, -1.2]}, "agreement": "The functionals agree on the sign at 300 °C, where they differ by up to 0.11 eV, or 10% of its mean size."}}, "decomposition_in_the_gas": {"method": "Single points in Gaussian bases in our DFT code, on PBE0-D3(BJ) structures, for the single steps that a search with the learned potential OrbMol-v2 found likeliest. Saddles have transition-state theory's rates, and bonds that break without one a ceiling, from rejoining at every collision. The rates are for 10 Pa of the vapour in 100 Pa of N2, and are forward ones alone, so less is lost where the products rejoin. Surfaces, chains and routes of several steps aren't counted, and can be far faster. Against 5 measured rates of silanes' and aluminium alkyls' eliminations at high pressure, the rates were off by a mean factor of 18.1 in ωB97M-V, 19.8 in PBE0-D3(BJ) and 86.0 in r²SCAN-D4. As free-energy barriers, in ωB97M-V, 8 differences between them of over 0.2 eV (0.68 on average) were 29% off, and 100% had the right sign. So ωB97M-V missed our pass mark (tenfold, with differences under 50% off and 85% right in sign). No transition metal's rate was checked, nor the slowing at low pressure. These rates aren't in the simulation.", "NiCp(NO)": {"fastest_at_400_°C": "NiCp(NO) → NiCp + NO", "doubts": ["Some of these results are doubtful; see the notes after them."], "log10 of a ceiling on the calculated channels' forward rate per second at 200, 300 and 400 °C": {"ωB97M-V": [-5.5, -1.3, 1.3], "PBE0-D3(BJ)": [-10.2, -5.0, -1.4], "r²SCAN-D4": [-22.2, -14.8, -9.7], "ωB97M(2)": [-17.9, -11.3, -6.7], "CCSD(T)": [-17.3, -10.8, -6.3]}, "notes_on_the_results": {"doubts": ["ωB97M-V's energy of NiCp(NO) → NiCp + NO is 108 kJ/mol below CCSD(T)'s 351 (both electronic), so the main value is unsure."]}}, "O2": {"fastest_at_400_°C": "O2 → 2 O", "log10 of a ceiling on the calculated channels' forward rate per second at 200, 300 and 400 °C": {"ωB97M-V": [-48.3, -38.7, -32.0], "PBE0-D3(BJ)": [-49.1, -39.4, -32.5], "r²SCAN-D4": [-51.4, -41.2, -34.1], "ωB97M(2)": [-47.9, -38.4, -31.7], "CCSD(T)": [-45.8, -36.6, -30.2]}}, "CH3OH": {"fastest_at_400_°C": "CH3OH → CH3 + OH", "log10 of a ceiling on the calculated channels' forward rate per second at 200, 300 and 400 °C": {"ωB97M-V": [-27.2, -20.1, -15.0], "PBE0-D3(BJ)": [-26.3, -19.3, -14.4], "r²SCAN-D4": [-24.5, -17.9, -13.2], "ωB97M(2)": [-27.5, -20.3, -15.2], "CCSD(T)": [-26.8, -19.7, -14.8]}}}}, "simulated_growth": {"about": "Simulated every 25 °C. Growth is the metal's atoms a nm² in the last cycle, and counts from 0.15. It's unlimited, as in chemical vapour deposition, if it's over 30 or if a dose of the precursor by itself still deposits over a quarter as much after 200 to 1,900 s of it, on the shared steps, which lack any traps or routes that this cycle's add. That deposit may then still be changing, by tenfold or more. What one reactant deposits otherwise is named at about that share, and etching is a net loss of the metal. Such rates assume an endless supply of gas. Self-limited growth needn't be saturated, since the cycle may clear the residues that stop a reactant by itself. A window is where growth is self-limited, the metal's share of the deposit is within 9 at.% of the film's, the precursor doesn't go on depositing with its residues, and no foreign solid is named. One is named only if it's favoured at the end of every dose (in unlimited growth, of the precursor's), among the elements and the incomplete set of compounds, nearly all binary, that were calculated. The face also has to hold over one atom a nm² of each of its foreign elements, even if only in whole ligands, so a solid may be favoured within a window too. Of several, the one that gains most for each of its atoms is named, though another may be more stable. Where the cycles swing, and no solid passes that test in all of them, one that passes it in over half of them is named. All four functionals put every checked deposition from a halide, a carbonyl or RuO4 too far uphill, by about half of its enthalpy's mean size, so a lack of growth, or etching, may be false even where they agree.", "doubt": "With no Hubbard U, rev-vdW-DF2 forms NiO from its elements with a static energy of -1.50 eV, 40% less in size than r²SCAN+rVV10's -2.51, so it may miss an oxide. The precursor's carbon has no sink in the model's main runs, so any that stays shuts the face, and limits the growth by assumption. A lack of deposition by the precursor alone, or a window's upper end, is therefore no sign that it's stable. In the other limit, if its carbon can also become graphite with no barrier, which may be too easy, the precursor alone first goes on depositing at 300 °C in rev-vdW-DF2. Only bare C atoms and chains become graphite, so any other fragments can jam the face, and delay that by over 100 K. NiO leaves as fast as its vapour pressure in the model allows at 550 to 650 °C in RPBE. That rate is an upper bound, and the pressure can be several powers of ten off, so any etching, onset or end of growth there is unsure. At 200 °C in r²SCAN+rVV10 the cycles don't settle, but swing, and their mean is given. Such swings need the model's uniform layer, and may not be real. Near or below the simulated amounts of O*, DFT's layers rebuild the face or react, so their saturation is unsure, and a real face may go on reacting.", "rev-vdW-DF2": {"outcomes": {"50 °C": "no growth of Ni, with solid C favoured", "75 to 125 °C": "no growth of Ni, with solid NiO favoured", "150 to 200 °C": "no growth of Ni, with solid C favoured", "225 °C": "no growth of Ni", "250 to 575 °C": "self-limited growth", "600 to 650 °C": "self-limited growth; the precursor by itself deposits more if its residues can form Ni3C (which is unstable to its elements at 300 °C, and so stands for an impure film)"}, "°C": [100, 150, 200, 250, 300, 350, 400], "Ni in a cycle": [0, 0, 0.0087, 0.19, 3.7, 3.6, 3.6], "Ni from the precursor alone, with no sink for its carbon": [0, 0, 0, 0, 0, 0, 0.005], "Ni from the precursor alone, if its residues can form solids, and its carbon graphite, with no barrier": [0, 0, 0, 0.007, 2.0, 4.2, 8.6], "earlier_cycles_that_did_grow_where_the_last_doesn't,_if_ten_or_more": {"225 °C": 18}, "C left in broken ligands by its first dose": [7.3, 8.4, 10, 12, 14, 17, 17], "at_225_°C_where_the_cycles_give_no_growth": {"left_on_each_nm2": {"NO*": 9.3, "O*": 9.0}, "most_limiting_step": "NO* → NO(g), in the dose and purge of NiCp(NO). Its barrier on the bare face is 2.66 eV. Made ten times faster both ways, it raises the growth a few cycles later from 0.044 to 0.19, the most of 35 tried that pile up no residue. Over the last 20 of 200 more cycles the mean growth is 0.21 with that haste, and 0.044 without."}}, "r²SCAN+rVV10": {"outcomes": {"50 to 175 °C": "no growth of Ni, with solid NiO favoured", "200 °C": "no growth of Ni, with solid C favoured", "225 to 250 °C": "self-limited growth, with solid C favoured", "275 to 525 °C": "self-limited growth", "550 to 650 °C": "self-limited growth; the precursor by itself deposits more if its residues can form Ni3C (which is unstable to its elements at 300 °C, and so stands for an impure film)"}, "°C": [100, 150, 200, 250, 300, 350, 400], "Ni in a cycle": [0, 0, 0.044, 2.9, 4.3, 3.6, 2.2], "Ni from the precursor alone, with no sink for its carbon": [0, 0, 0.0073, 0, 0, 0, 0.0079], "Ni from the precursor alone, if its residues can form solids, and its carbon graphite, with no barrier": [0, 0, 0.0084, 0, 4.9, 4.8, 15], "where_the_layer_swings_from_cycle_to_cycle_so_that_the_last_ones'_mean_is_given": "200 °C", "C left in broken ligands by its first dose": [7.8, 7.5, 8.3, 11, 18, 18, 18], "at_200_°C_where_the_cycles_give_no_growth": {"left_on_each_nm2": {"O*": 11, "NO*": 8.0, "CHCCHC*": 0.31, "CCHCCHC*": 0.19}}}, "optB88-vdW": {"outcomes": {"50 to 75 °C": "no growth of Ni, with solid C favoured", "100 to 125 °C": "no growth of Ni, with solid NiO favoured", "150 to 225 °C": "no growth of Ni, with solid C favoured", "250 to 575 °C": "self-limited growth", "600 to 650 °C": "self-limited growth; the precursor by itself deposits more if its residues can form Ni3C (which is unstable to its elements at 300 °C, and so stands for an impure film)"}, "°C": [100, 150, 200, 250, 300, 350, 400], "Ni in a cycle": [0, 0, 0.017, 0.47, 3.7, 3.6, 3.9], "Ni from the precursor alone, with no sink for its carbon": [0, 0, 0, 0, 0, 0, 0], "Ni from the precursor alone, if its residues can form solids, and its carbon graphite, with no barrier": [0, 0, 0, 0, 0.023, 4.1, 7.9], "C left in broken ligands by its first dose": [7.5, 9.2, 11, 12, 16, 18, 18], "at_225_°C_where_the_cycles_give_no_growth": {"left_on_each_nm2": {"O*": 9.4, "CCHC*": 2.1, "CCHCCHC*": 1.7, "NO*": 0.76}, "most_limiting_step": "CCHC* → CHC* + C*, in the dose and purge of CH3OH. Its barrier on the bare face is 1.28 eV. Made ten times faster both ways, it raises the growth a few cycles later from 0.075 to 0.14, the most of 25 tried that pile up no residue. Over the last 20 of 200 more cycles the mean growth is 0.13 with that haste, and 0.071 without."}}, "RPBE": {"outcomes": {"50 to 200 °C": "no growth of Ni, with solid C favoured", "225 °C": "self-limited growth, with solid C favoured", "250 to 625 °C": "self-limited growth", "650 °C": "self-limited growth; the precursor by itself deposits more if its residues can form Ni3C (which is unstable to its elements at 300 °C, and so stands for an impure film)"}, "°C": [100, 150, 200, 250, 300, 350, 400], "Ni in a cycle": [0, 0, 0.12, 1.2, 2.0, 3.1, 4.0], "Ni from the precursor alone, with no sink for its carbon": [0.0054, 0, 0, 0, 0, 0.018, 0.01], "the same if its residues can form solids": [0.0054, 0, 0, 0.013, 0, 0.028, 0.25], "Ni from the precursor alone, if its residues can form solids, and its carbon graphite, with no barrier": [0.0054, 0, 0.021, 0.036, 0.24, 1.7, 7.5], "C left in broken ligands by its first dose": [0.032, 0.86, 4.3, 4.9, 6.8, 9.4, 8.8], "at_200_°C_where_the_cycles_give_no_growth": {"left_on_each_nm2": {"O*": 9.1, "NO*": 1.7, "CCHCCHC*": 0.54}, "most_limiting_step": "None was confirmed. Making NO* → NO(g) ten times faster both ways raises the growth a few cycles later from 0.12 to 0.18, the most of 37 tried that pile up no residue, but that gain fades. Over the last 20 of 200 more cycles the mean growth is 0.17 with that haste, and 0.12 without. No other step was followed so long."}}, "rev-vdW-DF2, if every adsorbate crowds every other": {"50 °C": "no growth of Ni, with solid NiO favoured", "75 to 275 °C": "no growth of Ni, with solid C favoured", "300 to 375 °C": "self-limited growth, with solid C favoured", "400 to 650 °C": "self-limited growth"}}, "one_simulated_cycle": {"about": "Cycle 3 of rev-vdW-DF2's simulation at 325 °C, on each nm². Only the largest amounts are given.", "doses": [{"dose": "NiCp(NO)", "gases_given_off_less_taken_up": {"H2(g)": 5.1, "NiCp(NO)(g)": -3.7, "N2(g)": 1.7, "CO(g)": 1.3, "NO(g)": 0.2, "CpH(g)": 0.082, "C2H2(g)": 0.02}, "left_after_its_purge": {"O*": 3.0, "CHCCHC*": 2.2, "CCHCCHC*": 1.3, "CCHC*": 0.62}}, {"dose": "O2", "gases_given_off_less_taken_up": {"O2(g)": -22, "CO2(g)": 17, "H2O(g)": 3.8, "H2(g)": 0.048}, "left_after_its_purge": {"O*": 9.5}}, {"dose": "CH3OH", "gases_given_off_less_taken_up": {"H2(g)": 210, "CH3OH(g)": -110, "CO(g)": 97, "CO2(g)": 7.4, "HCHO(g)": 2.7, "H2O(g)": 1.9}, "left_after_its_purge": {"CO*": 0.48, "O*": 0.33, "C2*": 0.075}}]}, "simulated_window_up_to_400_°C": {"rev-vdW-DF2": "250 to 400 °C", "r²SCAN+rVV10": "275 to 400 °C", "optB88-vdW": "250 to 400 °C", "RPBE": "250 to 400 °C", "agreement": "All have one, and share 275 to 400 °C.", "rev-vdW-DF2, if every adsorbate crowds every other": "400 °C", "what the precursor's own deposition leaves of each window if its carbon can also become graphite with no barrier": {"rev-vdW-DF2": "250 to 275 °C", "r²SCAN+rVV10": "none", "optB88-vdW": "250 to 300 °C", "RPBE": "250 to 325 °C"}, "caveat": "Within rev-vdW-DF2's window, a long dose of the precursor by itself favours solid C. It might go on decomposing on that solid, which the model can't show, so a real window may end far lower.", "solids_within_a_cycle": "At 325 °C rev-vdW-DF2 favours solid C after NiCp(NO), by 1.16 eV an atom; and NiO after O2, by 0.39 eV an atom; and C after CH3OH, by 0.59 eV an atom. The model keeps such atoms on top, for another dose to remove, so a real film may be less pure, or that solid.", "self-limited growth, without the window's other conditions": {"rev-vdW-DF2": "250 to 400 °C", "r²SCAN+rVV10": "225 to 400 °C", "optB88-vdW": "250 to 400 °C", "RPBE": "225 to 400 °C"}}}